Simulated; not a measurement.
{"formula": "Ba2ZnReO6", "space_group": "Fm-3m", "property": "magnetic ground state among collinear orders", "method": {"name": "r²SCAN", "program": "dft", "known_error": "On insulators without a U in our tests, it told rightly whether a magnet has a net moment or is an antiferromagnet in 124 of 135, missed measured ordered moments by 0.4 μB on average, and gave an order to 9 of 22 that really have none. Its competing phases and elements may have used one too. Put on one zero, their energies agreed within 0.13 meV per atom in nine of ten, but about one magnetic run in fifty ended in another state."}, "notes": ["The moments are spins alone, and a site's is that within a sphere whose radius is about 0.4 of its atom's shortest bond. That holds only a third to three quarters of a 4d or 5d ion's spin.", "The values with spin–orbit coupling rest on a further run, with no atom moved and the spins started along c. All the others leave it out.", "The magnetic orders were compared without spin–orbit coupling, which is strong on Re, and can change which is lowest."], "caution": "Some of these results are doubtful; see the notes after them.", "structure": {"cell": {"a": 8.102}, "sites": [["Ba", "8c", 0.25, 0.25, 0.25], ["Zn", "4a", 0, 0, 0], ["Re", "4b", 0.5, 0.5, 0.5], ["O", "24e", 0.2623, 0, 0]], "relaxed_in": "r²SCAN", "starting_structure": "a calculated one from the Materials Project"}, "values": {"magnetic_order": "ferromagnetic", "kind_of_order_is_decided_in_this_method": true, "net_moment_μB_per_formula_unit": 1.0, "magnetisation_T": 0.088, "site_moments_μB": {"Re": 0.45}, "with_spin_orbit": {"sizes_of_spin_moments_μB": {"Re": 0.43}, "net_spin_moment_μB_per_formula_unit": 0.95}, "without_it_on_the_same_k_points": {"sizes_of_spin_moments_μB": {"Re": 0.45}, "net_spin_moment_μB_per_formula_unit": 1.0}, "list_of_orders": [{"order": "parallel spins", "energy_meV_per_magnetic_atom": 0}, {"order": "spins opposed in 1/3 of the Re–Re pairs at 5.72 Å", "energy_meV_per_magnetic_atom": 13.0}, {"order": "spins opposed in all of the Re–Re pairs at 5.72 Å", "energy_meV_per_magnetic_atom": 19.5}, {"order": "spins opposed in 2/3 of the Re–Re pairs at 5.72 Å", "energy_meV_per_magnetic_atom": 25}]}, "measured": ["The measured magnetic order is ferromagnetic, with canted moments, at low temperature (quoted by Isah et al., arXiv:2509.04071, 2025).", "The measured net moment is about 0.24 μB per formula unit, the net moment of a canted ferromagnet, at 2 K, by SQUID magnetometry, on a polycrystal (da Cruz Pinha Barbosa et al., Chemistry of Materials, 2022).", "A real order can be non-collinear, or repeat over a longer distance than any of the few arrangements that are calculated.", "A measured moment includes the orbital part, which a calculation without spin–orbit coupling leaves out.", "Measured: net moment 0.024 μB/atom (roughly, the net moment of a canted ferromagnet, at 2 K, by SQUID magnetometry, on a polycrystal).", "Measured: saturation moment per atom 0.024 μB (powder, 2 K, SQUID magnetometry)."], "ground_state": {"method": "r²SCAN", "program": "dft", "energy_above_hull_meV_per_atom": 3}, "notes_on_the_results": {"notes": ["By their coarse meshes of k-points, the list's energies can be several meV off.", "This is the lowest state found from 13 collinear starts. The list's distances and energies, per Re, are from rougher runs with fewer k-points, on one structure close to the final one. With the two compared states relaxed and with the full k-points, the best other state lies 13.0 meV per Re higher.", "Parallel spins gain 18.4 meV per Re on leaving the crystal's symmetry, under which the electrons share a degenerate level's orbitals equally. That comes from filling some of those orbitals rather than others, together with the distortion, and mostly from the filling if the atoms hardly move.", "A distortion to a lower symmetry strains the crystal by up to 0.5% and shifts atoms by up to 0.01 Å, which is averaged out in the structure that is given.", "Without a U, the gap in r²SCAN of a compound with moments on an open d shell can be several times too narrow."]}}